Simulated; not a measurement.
{"formula": "C11H20N2O3", "space_group": "P1", "property": "band gap", "method": {"name": "HSE06, without phonons or spin–orbit coupling, but for the values that name the coupling", "program": "dft", "known_error": "In our tests on crystals of molecules or rare-gas atoms, HSE06's gap was 2 to 4.6 eV narrower than our G₀W₀'s and 3.8 narrower than one measured band gap, though 0.3 above one edge of absorption."}, "notes": ["HSE06's band edges were sought on its k-mesh, at points where the ground state's bands lie at or near their edges, and where its own levels pointed to a narrower gap. So a place that symmetry doesn't fix is usually taken from those bands, and is only rough.", "Coordinates of k are in the reciprocal axes of the conventional cell."], "structure": {"cell": {"a": 5.873, "b": 6.863, "c": 7.67, "alpha": 89.38, "beta": 98.74, "gamma": 107.97}, "sites": [["C", "1a", 0, 0, 0], ["C", "1a", 0.015, 0.848, 0.8643], ["C", "1a", 0.0537, 0.6678, 0.4796], ["C", "1a", 0.1666, 0.3528, 0.1381], ["C", "1a", 0.2257, 0.1875, 0.0395], ["C", "1a", 0.4376, 0.132, 0.1448], ["C", "1a", 0.5506, 0.4189, 0.6029], ["C", "1a", 0.6395, 0.2324, 0.6459], ["C", "1a", 0.7238, 0.8307, 0.4069], ["C", "1a", 0.7984, 0.6557, 0.8395], ["C", "1a", 0.8771, 0.7547, 0.5523], ["H", "1a", 0.0153, 0.3943, 0.064], ["H", "1a", 0.1165, 0.2991, 0.2663], ["H", "1a", 0.1783, 0.6311, 0.5855], ["H", "1a", 0.1565, 0.7785, 0.3948], ["H", "1a", 0.1782, 0.8013, 0.8992], ["H", "1a", 0.1946, 0.9959, 0.6597], ["H", "1a", 0.2793, 0.2503, 0.9147], ["H", "1a", 0.3235, 0.4909, 0.1615], ["H", "1a", 0.3958, 0.0808, 0.2754], ["H", "1a", 0.3865, 0.4002, 0.6605], ["H", "1a", 0.4798, 0.0094, 0.0796], ["H", "1a", 0.5017, 0.4198, 0.4597], ["H", "1a", 0.6009, 0.2647, 0.1621], ["H", "1a", 0.5781, 0.8664, 0.4585], ["H", "1a", 0.6519, 0.7176, 0.2974], ["H", "1a", 0.8365, 0.9704, 0.3555], ["H", "1a", 0.8404, 0.0481, 0.9545], ["H", "1a", 0.9312, 0.0488, 0.6744], ["H", "1a", 0.9669, 0.9156, 0.1201], ["H", "1a", 0.9533, 0.5279, 0.4012], ["O", "1a", 0.4797, 0.0626, 0.6543], ["O", "1a", 0.7045, 0.5562, 0.9573], ["O", "1a", 0.8628, 0.2598, 0.6634], ["N", "1a", 0.0139, 0.9296, 0.6835], ["N", "1a", 0.7287, 0.6119, 0.6647]], "relaxed_in": "r²SCAN+rVV10", "starting_structure": "a measured one from the Crystallography Open Database"}, "values": {"band_gap_eV": 6.37, "gap_type": "indirect", "valence_top_at": "zone-boundary point k = (0, 0.5, 0)", "conduction_bottom_at": "Γ", "least_direct_gap_eV": 6.45, "least_direct_gap_at": "near k = (0.05, −0.39, 0.15)", "band_gap_with_spin_orbit_eV": 6.37}, "ground_state": {"method": "r²SCAN+rVV10", "program": "dft", "energy_above_hull_meV_per_atom": 101, "band_gap_eV": 5.2, "magnetic_order": "none"}, "notes_on_the_results": {"notes": ["Spin–orbit coupling doesn't change the gap in r²SCAN on this structure, and so is taken not to change HSE06's.", "The remaining notes are on the crystal's structure and ground state.", "Its volume ends 7% smaller than in the measured structure from which it began. The calculation leaves out thermal and zero-point expansion."]}, "run_times": {"this_property": ["HSE06 single point with band energies (36 atoms, 24 k-points, bands at 6 k-points): 25 s on 16 vCPUs (AMD EPYC).", "r²SCAN single point, 2 runs (36 atoms): 7 s (36 k-points) and 16 s (160 k-points) on 16 vCPUs (AMD EPYC).", "r²SCAN single point with band energies, 2 runs (36 atoms, 36 k-points): 13 s (bands at 54 k-points) and 15 s (bands at 144 k-points) on 16 vCPUs (AMD EPYC).", "r²SCAN+SOC single point with band energies (36 atoms, 36 k-points, with a search for the band edges over many further k-points): 56 s on 16 vCPUs (AMD EPYC).", "Together these used 35 vCPU-minutes.", "Of these, the runs added for a study of the band edges with spin–orbit coupling (methods run: r²SCAN, r²SCAN+SOC) used 29 vCPU-minutes.", "A calculation may also rest on runs that weren't added for it."]}}